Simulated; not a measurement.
{"material": "amorphous Ba₀.₅Si₀.₅O₀.₉₁N₀.₃₉ on GaN", "family": "amorphous insulators on GaN and silicon carbide", "design": {"channel": "GaN", "host": "Si", "guest": "Ba", "share": 0.5, "nitrogen": 0.3}, "what": "one periodic stack of amorphous Ba₀.₅Si₀.₅O₀.₉₁N₀.₃₉ and GaN(0001), with two interfaces", "formula": "Ba25Ga120H18N142O51Si25", "method": "Quenched from the melt with the learned potential PET-MAD, and partly relaxed in r²SCAN with the channel's inner planes held. The barriers use this stack's line-up, HSE06 edges for the channel, and dielectric-dependent PBE0 edges for the vibrating glass. The channel is two mirrored halves, whose backs are capped with hydrogen and face each other across a gap.", "check_against_measurements": {"summary": "Barriers for holes were compared with 18 photoemission values from three groups, mostly of simple oxides on GaN. A change of insulator within one group's values was 0.63 eV off, against 1.03 eV for predicting no change, but among the metal oxides alone it was hardly better than predicting no change. Barriers for electrons failed the same check (1.6 eV off, no better than no change), and oxynitrides, the interface's own dipole and the other properties are unchecked.", "properties": {"barrier for holes": {"bar": "missed, with an error in a change of 0.63 eV, where 0.5 was allowed and predicting no change gives 1.03", "least_change_taken_as_resolved": "0.65 eV"}}, "failed": {"barrier for electrons": "an error in a change of 1.63 eV, against a bar of 0.50 and 1.60 for predicting no change"}}, "known_limit": "Against 12 measured cases on GaN and SiC, ten of this method's conduction edges were within about 0.8 eV, as often high as low. MgO's was about 3 eV too low, and that of an oxide of Al and Ti 1.5 eV too high. So a change in the barrier for electrons between insulators was no better than predicting none.", "caveats": ["By our own rule, a cell is partly crystallised if its cations' strongest Bragg peak is over half a perfect crystal's. Glassy ones have 0.15 to 0.4 of it, and some lie between.", "The hybrid's gaps of these glasses can miss those of real films by about 2 eV either way. Silica's is 9.9 eV against a measured 8.9 (Afanas'ev and Stesmans, 2000), and MgO's barriers on GaN are 2.3 eV for holes and 0.1 for electrons, against a measured 1.2 and 2.8 (Supardan and colleagues, 2019)."], "against_photoemission": "This very pair wasn't compared. In the check's SiO₂ on GaN, the barrier for holes is within 0.1 eV of the median of 2 series of measurements (whose values span 1.2 eV). Nitrogen moves the valence edge, and this design may miss by another amount.", "quench_ps": 13.8, "partly_crystallised": false, "strongest_bragg_peak_of_the_cations": 0.155, "barriers_ev": {"electrons": 0.42, "holes": 1.157}, "r2scan_gap_at_one_k_point_ev": 1.547, "largest_force_left_ev_angstrom": 0.15, "structure_from_learned_potential": {"lattice_angstrom": [[9.567, 5.524, 0.0], [-9.567, 5.524, 0.0], [0.0, 0.0, 51.365]], "sites_fractional": [["Ga", 0.982, 0.4689, 0.5474], ["Ga", 0.1661, 0.8414, 0.5481], ["Ga", 0.9933, 0.9908, 0.5457], ["Ga", 0.1739, 0.3221, 0.5456], ["Ga", 0.3303, 0.6641, 0.5398], ["Ga", 0.3179, 0.1841, 0.5489], ["Ga", 0.5049, 0.498, 0.547], ["Ga", 0.6646, 0.8319, 0.5459], ["Ga", 0.4951, 0.9963, 0.5453], ["Ga", 0.6608, 0.3204, 0.5483], ["Ga", 0.832, 0.6533, 0.5495], ["Ga", 0.8437, 0.1824, 0.547], ["N", 0.1579, 0.6613, 0.5387], ["N", 0.3311, 0.0077, 0.5358], ["N", 0.152, 0.1484, 0.5303], ["N", 0.3392, 0.5013, 0.5339], ["N", 0.4971, 0.8304, 0.5322], ["N", 0.4979, 0.329, 0.5343], ["N", 0.6708, 0.6675, 0.5346], ["N", 0.831, 0.0036, 0.5355], ["N", 0.6652, 0.1598, 0.5341], ["N", 0.828, 0.4869, 0.5336], ["N", 0.994, 0.823, 0.5347], ["N", 0.0165, 0.3321, 0.5309], ["Ga", 0.1628, 0.6657, 0.4959], ["Ga", 0.3326, 0.0026, 0.4969], ["Ga", 0.1654, 0.1644, 0.4943], ["Ga", 0.3341, 0.4979, 0.4953], ["Ga", 0.5017, 0.8347, 0.4945], ["Ga", 0.4999, 0.3318, 0.4964], ["Ga", 0.6678, 0.6665, 0.4965], ["Ga", 0.8344, 0.002, 0.4964], ["Ga", 0.6672, 0.167, 0.496], ["Ga", 0.8318, 0.4984, 0.4963], ["Ga", 0.9983, 0.8318, 0.4964], ["Ga", 0.002, 0.3329, 0.4946], ["N", 0.0, 0.5, 0.4832], ["N", 0.1667, 0.8333, 0.4832], ["N", 0.0, 0.0, 0.4832], ["N", 0.1667, 0.3333, 0.4832], ["N", 0.3333, 0.6667, 0.4832], ["N", 0.3333, 0.1667, 0.4832], ["N", 0.5, 0.5, 0.4832], ["N", 0.6667, 0.8333, 0.4832], ["N", 0.5, 0.0, 0.4832], ["N", 0.6667, 0.3333, 0.4832], ["N", 0.8333, 0.6667, 0.4832], ["N", 0.8333, 0.1667, 0.4832], ["Ga", 0.0, 0.5, 0.4451], ["Ga", 0.1667, 0.8333, 0.4451], ["Ga", 0.0, 0.0, 0.4451], ["Ga", 0.1667, 0.3333, 0.4451], ["Ga", 0.3333, 0.6667, 0.4451], ["Ga", 0.3333, 0.1667, 0.4451], ["Ga", 0.5, 0.5, 0.4451], ["Ga", 0.6667, 0.8333, 0.4451], ["Ga", 0.5, 0.0, 0.4451], ["Ga", 0.6667, 0.3333, 0.4451], ["Ga", 0.8333, 0.6667, 0.4451], ["Ga", 0.8333, 0.1667, 0.4451], ["N", 0.1667, 0.6667, 0.4327], ["N", 0.3333, 1.0, 0.4327], ["N", 0.1667, 0.1667, 0.4327], ["N", 0.3333, 0.5, 0.4327], ["N", 0.5, 0.8333, 0.4327], ["N", 0.5, 0.3333, 0.4327], ["N", 0.6667, 0.6667, 0.4327], ["N", 0.8333, 1.0, 0.4327], ["N", 0.6667, 0.1667, 0.4327], ["N", 0.8333, 0.5, 0.4327], ["N", 0.0, 0.8333, 0.4327], ["N", 1.0, 0.3333, 0.4327], ["Ga", 0.1667, 0.6667, 0.3946], ["Ga", 0.3333, 1.0, 0.3946], ["Ga", 0.1667, 0.1667, 0.3946], ["Ga", 0.3333, 0.5, 0.3946], ["Ga", 0.5, 0.8333, 0.3946], ["Ga", 0.5, 0.3333, 0.3946], ["Ga", 0.6667, 0.6667, 0.3946], ["Ga", 0.8333, 1.0, 0.3946], ["Ga", 0.6667, 0.1667, 0.3946], ["Ga", 0.8333, 0.5, 0.3946], ["Ga", 0.0, 0.8333, 0.3946], ["Ga", 1.0, 0.3333, 0.3946], ["N", 0.0, 0.5, 0.3821], ["N", 0.1667, 0.8333, 0.3821], ["N", 0.0, 0.0, 0.3821], ["N", 0.1667, 0.3333, 0.3821], ["N", 0.3333, 0.6667, 0.3821], ["N", 0.3333, 0.1667, 0.3821], ["N", 0.5, 0.5, 0.3821], ["N", 0.6667, 0.8333, 0.3821], ["N", 0.5, 0.0, 0.3821], ["N", 0.6667, 0.3333, 0.3821], ["N", 0.8333, 0.6667, 0.3821], ["N", 0.8333, 0.1667, 0.3821], ["Ga", 0.0, 0.5, 0.344], ["Ga", 0.1667, 0.8333, 0.344], ["Ga", 0.0, 0.0, 0.344], ["Ga", 0.1667, 0.3333, 0.344], ["Ga", 0.3333, 0.6667, 0.344], ["Ga", 0.3333, 0.1667, 0.344], ["Ga", 0.5, 0.5, 0.344], ["Ga", 0.6667, 0.8333, 0.344], ["Ga", 0.5, 0.0, 0.344], ["Ga", 0.6667, 0.3333, 0.344], ["Ga", 0.8333, 0.6667, 0.344], ["Ga", 0.8333, 0.1667, 0.344], ["N", 0.1667, 0.6667, 0.3315], ["N", 0.3333, 1.0, 0.3315], ["N", 0.1667, 0.1667, 0.3315], ["N", 0.3333, 0.5, 0.3315], ["N", 0.5, 0.8333, 0.3315], ["N", 0.5, 0.3333, 0.3315], ["N", 0.6667, 0.6667, 0.3315], ["N", 0.8333, 1.0, 0.3315], ["N", 0.6667, 0.1667, 0.3315], ["N", 0.8333, 0.5, 0.3315], ["N", 0.0, 0.8333, 0.3315], ["N", 1.0, 0.3333, 0.3315], ["H", 0.3333, 1.0, 0.3117], ["H", 0.1667, 0.1667, 0.3117], ["H", 0.3333, 0.5, 0.3117], ["H", 0.5, 0.8333, 0.3117], ["H", 0.6667, 0.6667, 0.3117], ["H", 0.6667, 0.1667, 0.3117], ["H", 0.8333, 0.5, 0.3117], ["H", 0.0, 0.8333, 0.3117], ["H", 1.0, 0.3333, 0.3117], ["Ga", 0.0045, 0.5063, 0.9996], ["Ga", 0.1705, 0.8396, 0.0027], ["Ga", 0.0049, 0.001, 0.0006], ["Ga", 0.1904, 0.3464, 0.0012], ["Ga", 0.3296, 0.6707, 0.9996], ["Ga", 0.3343, 0.1953, 0.9934], ["Ga", 0.4796, 0.4926, 0.9985], ["Ga", 0.6619, 0.8335, 0.997], ["Ga", 0.5057, 0.0133, 0.001], ["Ga", 0.672, 0.3377, 0.0028], ["Ga", 0.8259, 0.6633, 0.0022], ["Ga", 0.8435, 0.1724, 0.0003], ["N", 0.1645, 0.672, 0.0137], ["N", 0.3362, 0.0098, 0.0115], ["N", 0.1657, 0.1663, 0.0129], ["N", 0.3372, 0.5171, 0.0159], ["N", 0.5008, 0.8412, 0.0113], ["N", 0.5055, 0.3367, 0.0115], ["N", 0.6567, 0.6639, 0.0111], ["N", 0.8347, 0.9995, 0.0108], ["N", 0.6773, 0.1744, 0.0137], ["N", 0.8367, 0.5017, 0.0136], ["N", 0.9966, 0.8309, 0.0127], ["N", 0.0118, 0.3409, 0.011], ["Ga", 0.1671, 0.667, 0.0509], ["Ga", 0.3344, 0.0027, 0.0496], ["Ga", 0.1677, 0.1663, 0.0503], ["Ga", 0.3342, 0.5023, 0.0519], ["Ga", 0.4998, 0.8336, 0.0496], ["Ga", 0.499, 0.3328, 0.0498], ["Ga", 0.6633, 0.6659, 0.0496], ["Ga", 0.8331, 0.9992, 0.0498], ["Ga", 0.6679, 0.1673, 0.0512], ["Ga", 0.8343, 0.5001, 0.0512], ["Ga", 0.9998, 0.8331, 0.0509], ["Ga", 0.0026, 0.3349, 0.0499], ["N", 0.0, 0.5, 0.063], ["N", 0.1667, 0.8333, 0.063], ["N", 0.0, 0.0, 0.063], ["N", 0.1667, 0.3333, 0.063], ["N", 0.3333, 0.6667, 0.063], ["N", 0.3333, 0.1667, 0.063], ["N", 0.5, 0.5, 0.063], ["N", 0.6667, 0.8333, 0.063], ["N", 0.5, 0.0, 0.063], ["N", 0.6667, 0.3333, 0.063], ["N", 0.8333, 0.6667, 0.063], ["N", 0.8333, 0.1667, 0.063], ["Ga", 0.0, 0.5, 0.1011], ["Ga", 0.1667, 0.8333, 0.1011], ["Ga", 0.0, 0.0, 0.1011], ["Ga", 0.1667, 0.3333, 0.1011], ["Ga", 0.3333, 0.6667, 0.1011], ["Ga", 0.3333, 0.1667, 0.1011], ["Ga", 0.5, 0.5, 0.1011], ["Ga", 0.6667, 0.8333, 0.1011], ["Ga", 0.5, 0.0, 0.1011], ["Ga", 0.6667, 0.3333, 0.1011], ["Ga", 0.8333, 0.6667, 0.1011], ["Ga", 0.8333, 0.1667, 0.1011], ["N", 0.1667, 0.6667, 0.1136], ["N", 0.3333, 1.0, 0.1136], ["N", 0.1667, 0.1667, 0.1136], ["N", 0.3333, 0.5, 0.1136], ["N", 0.5, 0.8333, 0.1136], ["N", 0.5, 0.3333, 0.1136], ["N", 0.6667, 0.6667, 0.1136], ["N", 0.8333, 1.0, 0.1136], ["N", 0.6667, 0.1667, 0.1136], ["N", 0.8333, 0.5, 0.1136], ["N", 0.0, 0.8333, 0.1136], ["N", 1.0, 0.3333, 0.1136], ["Ga", 0.1667, 0.6667, 0.1517], ["Ga", 0.3333, 1.0, 0.1517], ["Ga", 0.1667, 0.1667, 0.1517], ["Ga", 0.3333, 0.5, 0.1517], ["Ga", 0.5, 0.8333, 0.1517], ["Ga", 0.5, 0.3333, 0.1517], ["Ga", 0.6667, 0.6667, 0.1517], ["Ga", 0.8333, 1.0, 0.1517], ["Ga", 0.6667, 0.1667, 0.1517], ["Ga", 0.8333, 0.5, 0.1517], ["Ga", 0.0, 0.8333, 0.1517], ["Ga", 1.0, 0.3333, 0.1517], ["N", 0.0, 0.5, 0.1642], ["N", 0.1667, 0.8333, 0.1642], ["N", 0.0, 0.0, 0.1642], ["N", 0.1667, 0.3333, 0.1642], ["N", 0.3333, 0.6667, 0.1642], ["N", 0.3333, 0.1667, 0.1642], ["N", 0.5, 0.5, 0.1642], ["N", 0.6667, 0.8333, 0.1642], ["N", 0.5, 0.0, 0.1642], ["N", 0.6667, 0.3333, 0.1642], ["N", 0.8333, 0.6667, 0.1642], ["N", 0.8333, 0.1667, 0.1642], ["Ga", 0.0, 0.5, 0.2023], ["Ga", 0.1667, 0.8333, 0.2023], ["Ga", 0.0, 0.0, 0.2023], ["Ga", 0.1667, 0.3333, 0.2023], ["Ga", 0.3333, 0.6667, 0.2023], ["Ga", 0.3333, 0.1667, 0.2023], ["Ga", 0.5, 0.5, 0.2023], ["Ga", 0.6667, 0.8333, 0.2023], ["Ga", 0.5, 0.0, 0.2023], ["Ga", 0.6667, 0.3333, 0.2023], ["Ga", 0.8333, 0.6667, 0.2023], ["Ga", 0.8333, 0.1667, 0.2023], ["N", 0.1667, 0.6667, 0.2147], ["N", 0.3333, 1.0, 0.2147], ["N", 0.1667, 0.1667, 0.2147], ["N", 0.3333, 0.5, 0.2147], ["N", 0.5, 0.8333, 0.2147], ["N", 0.5, 0.3333, 0.2147], ["N", 0.6667, 0.6667, 0.2147], ["N", 0.8333, 1.0, 0.2147], ["N", 0.6667, 0.1667, 0.2147], ["N", 0.8333, 0.5, 0.2147], ["N", 0.0, 0.8333, 0.2147], ["N", 1.0, 0.3333, 0.2147], ["H", 0.3333, 1.0, 0.2346], ["H", 0.1667, 0.1667, 0.2346], ["H", 0.3333, 0.5, 0.2346], ["H", 0.5, 0.8333, 0.2346], ["H", 0.6667, 0.6667, 0.2346], ["H", 0.6667, 0.1667, 0.2346], ["H", 0.8333, 0.5, 0.2346], ["H", 0.0, 0.8333, 0.2346], ["H", 1.0, 0.3333, 0.2346], ["Si", 0.6752, 0.4682, 0.594], ["N", 0.1722, 0.3381, 0.7315], ["O", 0.1792, 0.6874, 0.9216], ["O", 0.1142, 0.548, 0.7504], ["Si", 0.5872, 0.9269, 0.5974], ["O", 0.8389, 0.1533, 0.7831], ["O", 0.8261, 0.5483, 0.9215], ["O", 0.3219, 0.1092, 0.961], ["O", 0.9975, 0.0889, 0.9036], ["O", 0.7156, 0.3506, 0.9614], ["Si", 0.7043, 0.1919, 0.953], ["Ba", 0.0556, 0.6209, 0.6093], ["N", 0.6146, 0.6028, 0.8134], ["N", 0.3106, 0.4961, 0.8132], ["Ba", 0.6414, 0.3798, 0.8185], ["N", 0.4776, 0.274, 0.8582], ["Ba", 0.5939, 0.7302, 0.7631], ["O", 0.1838, 0.0763, 0.6199], ["Ba", 0.7317, 0.7372, 0.6197], ["N", 0.3287, 0.3645, 0.9737], ["O", 0.2473, 0.7555, 0.6498], ["O", 0.4301, 0.4975, 0.8599], ["O", 0.5825, 0.9524, 0.7946], ["Ba", 0.1979, 0.6622, 0.8002], ["O", 0.7837, 0.7054, 0.6722], ["Ba", 0.595, 0.3317, 0.9049], ["O", 0.9796, 0.1391, 0.6688], ["O", 0.9941, 0.8217, 0.6245], ["N", 0.6417, 0.781, 0.7092], ["O", 0.8424, 0.1947, 0.9641], ["Ba", 0.1909, 0.7683, 0.7085], ["O", 0.4358, 0.6979, 0.6707], ["Ba", 0.053, 0.953, 0.6675], ["O", 0.8987, 0.3664, 0.7003], ["Si", 0.6176, 0.9259, 0.8251], ["Ba", 0.7955, 0.4122, 0.7378], ["O", 0.1583, 0.9868, 0.9201], ["O", 0.5466, 0.141, 0.6618], ["N", 0.4823, 0.9218, 0.7018], ["Ba", 0.1229, 0.1736, 0.772], ["N", 0.2513, 0.2777, 0.575], ["N", 0.8276, 0.6098, 0.585], ["N", 0.1304, 0.9166, 0.744], ["Ba", 0.4699, 0.8579, 0.9347], ["O", 0.5425, 0.8576, 0.8878], ["O", 0.6418, 0.8338, 0.5815], ["Si", 0.1814, 0.3708, 0.8304], ["O", 0.6862, 0.1736, 0.922], ["O", 0.9594, 0.5554, 0.829], ["N", 0.8689, 0.3509, 0.6299], ["Ba", 0.3996, 0.3021, 0.72], ["O", 0.5479, 0.9936, 0.8453], ["Ba", 0.0783, 0.4063, 0.6653], ["O", 0.5604, 0.071, 0.9662], ["N", 0.7937, 0.0072, 0.8288], ["Si", 0.3624, 0.3244, 0.8639], ["O", 0.6536, 0.033, 0.7468], ["Si", 0.7296, 0.6952, 0.7019], ["Si", 0.2739, 0.9897, 0.7642], ["Ba", 0.864, 0.8031, 0.8186], ["O", 0.8695, 0.4018, 0.8731], ["O", 0.1094, 0.9726, 0.8711], ["Si", 0.482, 0.7546, 0.7007], ["O", 0.2199, 0.2637, 0.8455], ["Si", 0.156, 0.6704, 0.9525], ["Si", 0.3697, 0.7179, 0.6424], ["Ba", 0.8264, 0.8246, 0.9338], ["O", 0.0936, 0.4263, 0.8483], ["O", 0.3862, 0.9473, 0.7502], ["N", 0.6511, 0.3046, 0.5868], ["N", 0.5105, 0.8448, 0.6259], ["Ba", 0.0139, 0.1927, 0.6054], ["O", 0.2878, 0.5592, 0.6298], ["Ba", 0.7156, 0.0489, 0.6554], ["Si", 0.1755, 0.9848, 0.9517], ["Si", 0.456, 0.8328, 0.8615], ["O", 0.2385, 0.9198, 0.793], ["O", 0.2738, 0.2433, 0.893], ["O", 0.9796, 0.9659, 0.5831], ["Si", 0.4729, 0.5846, 0.8294], ["Si", 0.52, 0.0229, 0.7301], ["Ba", 0.1869, 0.3845, 0.9367], ["O", 0.303, 0.0303, 0.6871], ["Ba", 0.9071, 0.1505, 0.7155], ["O", 0.4684, 0.939, 0.5797], ["O", 0.0387, 0.9836, 0.9645], ["Ba", 0.7345, 0.4187, 0.6652], ["N", 0.9951, 0.5402, 0.9627], ["O", 0.1706, 0.882, 0.5848], ["O", 0.6588, 0.8317, 0.9615], ["Ba", 0.4081, 0.0485, 0.6178], ["N", 0.3505, 0.6438, 0.7217], ["Si", 0.9418, 0.4222, 0.8453], ["O", 0.2952, 0.7932, 0.8611], ["O", 0.5479, 0.4948, 0.582], ["Ba", 0.3689, 0.3833, 0.6175], ["Ba", 0.3129, 0.0234, 0.8397], ["O", 0.3383, 0.1583, 0.7641], ["O", 0.7991, 0.6257, 0.9667], ["Ba", 0.7975, 0.1214, 0.8822], ["Si", 0.8779, 0.1645, 0.8145], ["O", 0.8912, 0.781, 0.7181], ["Si", 0.131, 0.0751, 0.8953], ["N", 0.5048, 0.7581, 0.8361], ["N", 0.7199, 0.0919, 0.6043], ["N", 0.5496, 0.1726, 0.7156], ["Si", 0.2121, 0.5029, 0.7343], ["N", 0.2853, 0.6487, 0.9643], ["O", 0.644, 0.2218, 0.7787], ["N", 0.9102, 0.3246, 0.5759], ["O", 0.0481, 0.247, 0.8129], ["N", 0.8728, 0.8757, 0.769], ["Si", 0.8408, 0.5208, 0.9519], ["Si", 0.6723, 0.0959, 0.7767], ["Si", 0.961, 0.8536, 0.7461], ["Si", 0.4651, 0.0698, 0.6883], ["O", 0.1658, 0.8323, 0.9622], ["O", 0.6356, 0.4688, 0.6252], ["Si", 0.0821, 0.9372, 0.6022], ["Ba", 0.0477, 0.6899, 0.8852], ["O", 0.84, 0.2749, 0.8287], ["Si", 0.7836, 0.2721, 0.6011], ["O", 0.6593, 0.5341, 0.7139]]}, "structure_after_r2scan": {"lattice_angstrom": [[9.567, 5.524, 0.0], [-9.567, 5.524, 0.0], [0.0, 0.0, 51.365]], "sites_fractional": [["Ga", 0.9804, 0.4668, 0.5474], ["Ga", 0.1651, 0.8406, 0.5482], ["Ga", 0.9931, 0.9907, 0.5458], ["Ga", 0.1738, 0.3211, 0.5455], ["Ga", 0.3303, 0.6639, 0.5401], ["Ga", 0.3179, 0.1836, 0.5489], ["Ga", 0.5049, 0.4979, 0.5469], ["Ga", 0.6642, 0.8313, 0.5456], ["Ga", 0.494, 0.9948, 0.5456], ["Ga", 0.6592, 0.3197, 0.5483], ["Ga", 0.8318, 0.6529, 0.5493], ["Ga", 0.8424, 0.1815, 0.5467], ["N", 0.1572, 0.6605, 0.5387], ["N", 0.3305, 0.0063, 0.5359], ["N", 0.1523, 0.1482, 0.5303], ["N", 0.3386, 0.5007, 0.5339], ["N", 0.4967, 0.8301, 0.5323], ["N", 0.4973, 0.3287, 0.5342], ["N", 0.6704, 0.6672, 0.5344], ["N", 0.8309, 0.0032, 0.5354], ["N", 0.6641, 0.1591, 0.5342], ["N", 0.8272, 0.4859, 0.5337], ["N", 0.9939, 0.8234, 0.5347], ["N", 0.0154, 0.3312, 0.5309], ["Ga", 0.1625, 0.6656, 0.496], ["Ga", 0.3326, 0.0027, 0.497], ["Ga", 0.1654, 0.1642, 0.4943], ["Ga", 0.3342, 0.4981, 0.4953], ["Ga", 0.5016, 0.8348, 0.4946], ["Ga", 0.4998, 0.3318, 0.4964], ["Ga", 0.6678, 0.6664, 0.4964], ["Ga", 0.8344, 0.0021, 0.4964], ["Ga", 0.6668, 0.1668, 0.4961], ["Ga", 0.8317, 0.4982, 0.4963], ["Ga", 0.9982, 0.8318, 0.4965], ["Ga", 0.0022, 0.333, 0.4946], ["N", 0.0, 0.5, 0.4832], ["N", 0.1667, 0.8333, 0.4832], ["N", 0.0, 0.0, 0.4832], ["N", 0.1667, 0.3333, 0.4832], ["N", 0.3333, 0.6667, 0.4832], ["N", 0.3333, 0.1667, 0.4832], ["N", 0.5, 0.5, 0.4832], ["N", 0.6667, 0.8333, 0.4832], ["N", 0.5, 0.0, 0.4832], ["N", 0.6667, 0.3333, 0.4832], ["N", 0.8333, 0.6667, 0.4832], ["N", 0.8333, 0.1667, 0.4832], ["Ga", 0.0, 0.5, 0.4451], ["Ga", 0.1667, 0.8333, 0.4451], ["Ga", 0.0, 0.0, 0.4451], ["Ga", 0.1667, 0.3333, 0.4451], ["Ga", 0.3333, 0.6667, 0.4451], ["Ga", 0.3333, 0.1667, 0.4451], ["Ga", 0.5, 0.5, 0.4451], ["Ga", 0.6667, 0.8333, 0.4451], ["Ga", 0.5, 0.0, 0.4451], ["Ga", 0.6667, 0.3333, 0.4451], ["Ga", 0.8333, 0.6667, 0.4451], ["Ga", 0.8333, 0.1667, 0.4451], ["N", 0.1667, 0.6667, 0.4327], ["N", 0.3333, 1.0, 0.4327], ["N", 0.1667, 0.1667, 0.4327], ["N", 0.3333, 0.5, 0.4327], ["N", 0.5, 0.8333, 0.4327], ["N", 0.5, 0.3333, 0.4327], ["N", 0.6667, 0.6667, 0.4327], ["N", 0.8333, 1.0, 0.4327], ["N", 0.6667, 0.1667, 0.4327], ["N", 0.8333, 0.5, 0.4327], ["N", 0.0, 0.8333, 0.4327], ["N", 1.0, 0.3333, 0.4327], ["Ga", 0.1667, 0.6667, 0.3946], ["Ga", 0.3333, 1.0, 0.3946], ["Ga", 0.1667, 0.1667, 0.3946], ["Ga", 0.3333, 0.5, 0.3946], ["Ga", 0.5, 0.8333, 0.3946], ["Ga", 0.5, 0.3333, 0.3946], ["Ga", 0.6667, 0.6667, 0.3946], ["Ga", 0.8333, 1.0, 0.3946], ["Ga", 0.6667, 0.1667, 0.3946], ["Ga", 0.8333, 0.5, 0.3946], ["Ga", 0.0, 0.8333, 0.3946], ["Ga", 1.0, 0.3333, 0.3946], ["N", 0.0, 0.5, 0.3821], ["N", 0.1667, 0.8333, 0.3821], ["N", 0.0, 0.0, 0.3821], ["N", 0.1667, 0.3333, 0.3821], ["N", 0.3333, 0.6667, 0.3821], ["N", 0.3333, 0.1667, 0.3821], ["N", 0.5, 0.5, 0.3821], ["N", 0.6667, 0.8333, 0.3821], ["N", 0.5, 0.0, 0.3821], ["N", 0.6667, 0.3333, 0.3821], ["N", 0.8333, 0.6667, 0.3821], ["N", 0.8333, 0.1667, 0.3821], ["Ga", 0.0, 0.5, 0.344], ["Ga", 0.1667, 0.8333, 0.344], ["Ga", 0.0, 0.0, 0.344], ["Ga", 0.1667, 0.3333, 0.344], ["Ga", 0.3333, 0.6667, 0.344], ["Ga", 0.3333, 0.1667, 0.344], ["Ga", 0.5, 0.5, 0.344], ["Ga", 0.6667, 0.8333, 0.344], ["Ga", 0.5, 0.0, 0.344], ["Ga", 0.6667, 0.3333, 0.344], ["Ga", 0.8333, 0.6667, 0.344], ["Ga", 0.8333, 0.1667, 0.344], ["N", 0.1667, 0.6667, 0.3315], ["N", 0.3333, 1.0, 0.3315], ["N", 0.1667, 0.1667, 0.3315], ["N", 0.3333, 0.5, 0.3315], ["N", 0.5, 0.8333, 0.3315], ["N", 0.5, 0.3333, 0.3315], ["N", 0.6667, 0.6667, 0.3315], ["N", 0.8333, 1.0, 0.3315], ["N", 0.6667, 0.1667, 0.3315], ["N", 0.8333, 0.5, 0.3315], ["N", 0.0, 0.8333, 0.3315], ["N", 1.0, 0.3333, 0.3315], ["H", 0.3333, 1.0, 0.3117], ["H", 0.1667, 0.1667, 0.3117], ["H", 0.3333, 0.5, 0.3117], ["H", 0.5, 0.8333, 0.3117], ["H", 0.6667, 0.6667, 0.3117], ["H", 0.6667, 0.1667, 0.3117], ["H", 0.8333, 0.5, 0.3117], ["H", 0.0, 0.8333, 0.3117], ["H", 1.0, 0.3333, 0.3117], ["Ga", 0.0032, 0.5065, 0.9999], ["Ga", 0.1708, 0.8399, 0.0027], ["Ga", 0.0046, 0.0008, 0.0001], ["Ga", 0.1902, 0.3465, 0.001], ["Ga", 0.3308, 0.6714, 0.9999], ["Ga", 0.3338, 0.195, 0.9935], ["Ga", 0.48, 0.493, 0.9986], ["Ga", 0.661, 0.8343, 0.9969], ["Ga", 0.506, 0.0148, 0.0006], ["Ga", 0.6717, 0.3389, 0.0027], ["Ga", 0.8262, 0.6647, 0.0016], ["Ga", 0.8426, 0.173, 0.9997], ["N", 0.1646, 0.6722, 0.0137], ["N", 0.3363, 0.01, 0.0114], ["N", 0.1651, 0.1659, 0.0127], ["N", 0.3373, 0.5169, 0.016], ["N", 0.5012, 0.843, 0.0113], ["N", 0.505, 0.3366, 0.0116], ["N", 0.6574, 0.665, 0.0109], ["N", 0.835, 0.0005, 0.0104], ["N", 0.6773, 0.1756, 0.0133], ["N", 0.8361, 0.503, 0.0135], ["N", 0.9974, 0.8317, 0.0124], ["N", 0.0114, 0.3408, 0.0108], ["Ga", 0.1671, 0.6671, 0.051], ["Ga", 0.3346, 0.0027, 0.0496], ["Ga", 0.1674, 0.1662, 0.0503], ["Ga", 0.3342, 0.5024, 0.052], ["Ga", 0.4999, 0.834, 0.0496], ["Ga", 0.499, 0.3328, 0.0499], ["Ga", 0.6632, 0.6659, 0.0495], ["Ga", 0.8331, 0.9994, 0.0496], ["Ga", 0.6679, 0.1674, 0.0511], ["Ga", 0.8341, 0.5005, 0.0512], ["Ga", 0.9997, 0.8331, 0.0508], ["Ga", 0.0025, 0.3347, 0.0498], ["N", 0.0, 0.5, 0.063], ["N", 0.1667, 0.8333, 0.063], ["N", 0.0, 0.0, 0.063], ["N", 0.1667, 0.3333, 0.063], ["N", 0.3333, 0.6667, 0.063], ["N", 0.3333, 0.1667, 0.063], ["N", 0.5, 0.5, 0.063], ["N", 0.6667, 0.8333, 0.063], ["N", 0.5, 0.0, 0.063], ["N", 0.6667, 0.3333, 0.063], ["N", 0.8333, 0.6667, 0.063], ["N", 0.8333, 0.1667, 0.063], ["Ga", 0.0, 0.5, 0.1011], ["Ga", 0.1667, 0.8333, 0.1011], ["Ga", 0.0, 0.0, 0.1011], ["Ga", 0.1667, 0.3333, 0.1011], ["Ga", 0.3333, 0.6667, 0.1011], ["Ga", 0.3333, 0.1667, 0.1011], ["Ga", 0.5, 0.5, 0.1011], ["Ga", 0.6667, 0.8333, 0.1011], ["Ga", 0.5, 0.0, 0.1011], ["Ga", 0.6667, 0.3333, 0.1011], ["Ga", 0.8333, 0.6667, 0.1011], ["Ga", 0.8333, 0.1667, 0.1011], ["N", 0.1667, 0.6667, 0.1136], ["N", 0.3333, 1.0, 0.1136], ["N", 0.1667, 0.1667, 0.1136], ["N", 0.3333, 0.5, 0.1136], ["N", 0.5, 0.8333, 0.1136], ["N", 0.5, 0.3333, 0.1136], ["N", 0.6667, 0.6667, 0.1136], ["N", 0.8333, 1.0, 0.1136], ["N", 0.6667, 0.1667, 0.1136], ["N", 0.8333, 0.5, 0.1136], ["N", 0.0, 0.8333, 0.1136], ["N", 1.0, 0.3333, 0.1136], ["Ga", 0.1667, 0.6667, 0.1517], ["Ga", 0.3333, 1.0, 0.1517], ["Ga", 0.1667, 0.1667, 0.1517], ["Ga", 0.3333, 0.5, 0.1517], ["Ga", 0.5, 0.8333, 0.1517], ["Ga", 0.5, 0.3333, 0.1517], ["Ga", 0.6667, 0.6667, 0.1517], ["Ga", 0.8333, 1.0, 0.1517], ["Ga", 0.6667, 0.1667, 0.1517], ["Ga", 0.8333, 0.5, 0.1517], ["Ga", 0.0, 0.8333, 0.1517], ["Ga", 1.0, 0.3333, 0.1517], ["N", 0.0, 0.5, 0.1642], ["N", 0.1667, 0.8333, 0.1642], ["N", 0.0, 0.0, 0.1642], ["N", 0.1667, 0.3333, 0.1642], ["N", 0.3333, 0.6667, 0.1642], ["N", 0.3333, 0.1667, 0.1642], ["N", 0.5, 0.5, 0.1642], ["N", 0.6667, 0.8333, 0.1642], ["N", 0.5, 0.0, 0.1642], ["N", 0.6667, 0.3333, 0.1642], ["N", 0.8333, 0.6667, 0.1642], ["N", 0.8333, 0.1667, 0.1642], ["Ga", 0.0, 0.5, 0.2023], ["Ga", 0.1667, 0.8333, 0.2023], ["Ga", 0.0, 0.0, 0.2023], ["Ga", 0.1667, 0.3333, 0.2023], ["Ga", 0.3333, 0.6667, 0.2023], ["Ga", 0.3333, 0.1667, 0.2023], ["Ga", 0.5, 0.5, 0.2023], ["Ga", 0.6667, 0.8333, 0.2023], ["Ga", 0.5, 0.0, 0.2023], ["Ga", 0.6667, 0.3333, 0.2023], ["Ga", 0.8333, 0.6667, 0.2023], ["Ga", 0.8333, 0.1667, 0.2023], ["N", 0.1667, 0.6667, 0.2147], ["N", 0.3333, 1.0, 0.2147], ["N", 0.1667, 0.1667, 0.2147], ["N", 0.3333, 0.5, 0.2147], ["N", 0.5, 0.8333, 0.2147], ["N", 0.5, 0.3333, 0.2147], ["N", 0.6667, 0.6667, 0.2147], ["N", 0.8333, 1.0, 0.2147], ["N", 0.6667, 0.1667, 0.2147], ["N", 0.8333, 0.5, 0.2147], ["N", 0.0, 0.8333, 0.2147], ["N", 1.0, 0.3333, 0.2147], ["H", 0.3333, 1.0, 0.2346], ["H", 0.1667, 0.1667, 0.2346], ["H", 0.3333, 0.5, 0.2346], ["H", 0.5, 0.8333, 0.2346], ["H", 0.6667, 0.6667, 0.2346], ["H", 0.6667, 0.1667, 0.2346], ["H", 0.8333, 0.5, 0.2346], ["H", 0.0, 0.8333, 0.2346], ["H", 1.0, 0.3333, 0.2346], ["Si", 0.6758, 0.4697, 0.594], ["N", 0.1571, 0.3174, 0.7351], ["O", 0.1775, 0.6739, 0.922], ["O", 0.0979, 0.5338, 0.7486], ["Si", 0.586, 0.924, 0.5974], ["O", 0.8404, 0.1688, 0.7823], ["O", 0.8343, 0.5524, 0.9209], ["O", 0.3174, 0.108, 0.9612], ["O", 0.0143, 0.0932, 0.9029], ["O", 0.7157, 0.3556, 0.9611], ["Si", 0.7022, 0.1977, 0.9525], ["Ba", 0.0483, 0.6171, 0.6093], ["N", 0.6121, 0.6102, 0.8116], ["N", 0.3217, 0.5472, 0.8181], ["Ba", 0.6252, 0.3811, 0.8144], ["N", 0.4565, 0.2592, 0.8511], ["Ba", 0.5924, 0.7335, 0.7658], ["O", 0.1823, 0.0742, 0.6202], ["Ba", 0.7292, 0.7381, 0.6198], ["N", 0.3299, 0.3655, 0.9741], ["O", 0.2507, 0.7546, 0.6479], ["O", 0.4504, 0.5025, 0.86], ["O", 0.5923, 0.9732, 0.8007], ["Ba", 0.1711, 0.6551, 0.7934], ["O", 0.8032, 0.7039, 0.6779], ["Ba", 0.6211, 0.3458, 0.898], ["O", 0.9814, 0.1391, 0.6705], ["O", 0.9905, 0.8217, 0.6248], ["N", 0.627, 0.7556, 0.7112], ["O", 0.8385, 0.1962, 0.9636], ["Ba", 0.1763, 0.7475, 0.7086], ["O", 0.432, 0.6907, 0.6707], ["Ba", 0.0505, 0.9506, 0.6681], ["O", 0.8954, 0.367, 0.6995], ["Si", 0.6533, 0.9543, 0.8295], ["Ba", 0.7749, 0.4044, 0.7365], ["O", 0.167, 0.9854, 0.9193], ["O", 0.5383, 0.1258, 0.6637], ["N", 0.4735, 0.9041, 0.7039], ["Ba", 0.1061, 0.1505, 0.7767], ["N", 0.2479, 0.2752, 0.5752], ["N", 0.8273, 0.6119, 0.5849], ["N", 0.1071, 0.8738, 0.7461], ["Ba", 0.4669, 0.8638, 0.9338], ["O", 0.6217, 0.8773, 0.8936], ["O", 0.642, 0.8327, 0.5812], ["Si", 0.1851, 0.4105, 0.8316], ["O", 0.6889, 0.1839, 0.9211], ["O", 0.9616, 0.587, 0.8282], ["N", 0.8648, 0.3465, 0.6299], ["Ba", 0.3732, 0.2754, 0.7187], ["O", 0.5949, 0.0159, 0.8533], ["Ba", 0.074, 0.4043, 0.6647], ["O", 0.5586, 0.0746, 0.9654], ["N", 0.8305, 0.0496, 0.8291], ["Si", 0.3585, 0.3242, 0.8612], ["O", 0.637, 0.0121, 0.7505], ["Si", 0.7125, 0.6671, 0.7047], ["Si", 0.2561, 0.9693, 0.7646], ["Ba", 0.863, 0.8056, 0.8231], ["O", 0.8497, 0.4218, 0.8704], ["O", 0.1264, 0.9765, 0.87], ["Si", 0.4717, 0.7369, 0.7014], ["O", 0.2114, 0.2952, 0.8466], ["Si", 0.1564, 0.6672, 0.9531], ["Si", 0.3712, 0.7115, 0.6419], ["Ba", 0.8172, 0.8321, 0.9325], ["O", 0.0825, 0.4499, 0.8496], ["O", 0.3691, 0.9244, 0.7519], ["N", 0.6512, 0.3061, 0.5867], ["N", 0.5134, 0.8392, 0.6259], ["Ba", 0.0185, 0.198, 0.6053], ["O", 0.2878, 0.5522, 0.6295], ["Ba", 0.7199, 0.0543, 0.6548], ["Si", 0.1741, 0.982, 0.9514], ["Si", 0.5191, 0.8544, 0.8695], ["O", 0.2292, 0.9158, 0.7946], ["O", 0.286, 0.2442, 0.891], ["O", 0.9793, 0.9684, 0.5832], ["Si", 0.4877, 0.6058, 0.8315], ["Si", 0.5073, 0.0035, 0.7324], ["Ba", 0.2115, 0.4044, 0.937], ["O", 0.2957, 0.0156, 0.6889], ["Ba", 0.8981, 0.1522, 0.7171], ["O", 0.4656, 0.9353, 0.58], ["O", 0.0357, 0.9794, 0.9635], ["Ba", 0.7229, 0.4081, 0.6654], ["N", 0.9946, 0.5408, 0.9631], ["O", 0.1655, 0.8789, 0.585], ["O", 0.6522, 0.8329, 0.9614], ["Ba", 0.3918, 0.0205, 0.6208], ["N", 0.3315, 0.6196, 0.7202], ["Si", 0.9331, 0.4479, 0.8438], ["O", 0.3615, 0.8164, 0.875], ["O", 0.5471, 0.4936, 0.5819], ["Ba", 0.3698, 0.3741, 0.6173], ["Ba", 0.3362, 0.0002, 0.842], ["O", 0.3134, 0.1349, 0.7615], ["O", 0.8015, 0.6312, 0.9658], ["Ba", 0.8362, 0.1498, 0.8849], ["Si", 0.8929, 0.202, 0.8132], ["O", 0.8414, 0.71, 0.7289], ["Si", 0.1459, 0.0772, 0.8945], ["N", 0.5598, 0.7855, 0.8419], ["N", 0.7165, 0.0896, 0.6042], ["N", 0.5411, 0.1537, 0.7177], ["Si", 0.1973, 0.483, 0.7346], ["N", 0.2891, 0.6502, 0.9645], ["O", 0.6328, 0.2186, 0.7773], ["N", 0.9076, 0.3211, 0.5758], ["O", 0.0629, 0.305, 0.8097], ["N", 0.8733, 0.8781, 0.7732], ["Si", 0.8428, 0.5249, 0.9515], ["Si", 0.6694, 0.0983, 0.7784], ["Si", 0.9409, 0.824, 0.7509], ["Si", 0.4583, 0.0528, 0.6904], ["O", 0.1677, 0.8309, 0.9615], ["O", 0.6393, 0.4737, 0.6252], ["Si", 0.0793, 0.9366, 0.6024], ["Ba", 0.0654, 0.7044, 0.8868], ["O", 0.8412, 0.3071, 0.8251], ["Si", 0.7798, 0.2692, 0.6008], ["O", 0.6248, 0.4961, 0.7099]]}, "definitions": "The barrier for holes is the channel's valence edge less the insulator's, and that for electrons is the insulator's conduction edge less the channel's. By our own rule, the glass's valence edge passes over one filled level for every 20 anions, which in oxides usually puts it 0.2 to 0.7 eV under the highest, and with nitrogen can put it further. Its conduction edge passes over up to as many empty levels that are spread over fewer than ten atoms.", "run_times": ["r²SCAN and HSE06 on the channel's crystal (4 atoms): 11 s on 16 vCPUs (Intel Xeon).", "melt, quench and vibrations of the glass with PET-MAD, 6 runs (106 atoms): 1,385 to 3,229 s each on 4 vCPUs (AMD EPYC).", "r²SCAN relaxation of the glass in the DFT code, 6 runs (106 atoms): 130 to 795 s each on 16 vCPUs (AMD EPYC, Intel Xeon).", "levels of the glass in the DFT code, once with HSE06 and twice with dielectric-dependent PBE0, 6 runs (106 atoms): 310 to 384 s each on 16 vCPUs (Intel Xeon).", "melt and quench of the insulator on the channel with PET-MAD, 10 runs (291 atoms): 984 to 1,784 s each on 16 vCPUs (AMD EPYC, Intel Xeon).", "r²SCAN relaxation of the stack in the DFT code, 10 runs (381 atoms): 373 to 1,045 s each on 16 vCPUs (AMD EPYC, Intel Xeon)."]}